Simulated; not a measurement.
{"formula": "Cd2Ge2AsP3", "space_group": "C2", "property": "dielectric response", "method": {"name": "r²SCAN perturbation theory, at 0 K", "program": "dft", "known_error": "In our tests against measurements, in r²SCAN, electronic permittivities of main-group and closed-shell compounds were typically 4% too high (65 crystals), and static ones under 20 were 4% off (85, mostly measured at room temperature)."}, "notes": ["In our tests on crystals that have gaps under 1.5 eV and no Pb or Bi, the electronic permittivity was up to 40% off.", "The indices and the reflectance, at normal incidence, hold well below the gap and above the vibrations, and the polarisability is by Clausius and Mossotti's relation. A single permittivity is a mean over directions, and the single index and the reflectance follow from the mean electronic permittivity. The principal indices are listed lowest first, and the birefringence is their spread.", "Tensors have x along a and y in the plane of a and b, and a Born tensor is that of the atom at its site's listed position, with a row for each direction of the field. An element's sites are numbered in the structure's order.", "The listed frequencies are harmonic, at Γ and transverse, with each degenerate set given once. Stability away from Γ wasn't calculated.", "The static permittivity is for a cell that keeps its shape, so it leaves out any part from a piezoelectric strain."], "caution": "Some of these results are doubtful; see the notes after them.", "values": {"static_permittivity": 14.0, "electronic_permittivity": 11.5, "ionic_permittivity": 2.42, "refractive_index": 3.4, "principal_refractive_indices": [3.383, 3.384, 3.426], "birefringence": 0.043, "reflectance_below_the_gap": 0.297, "electronic_polarisability_Å3_per_formula_unit": 34.4, "static_permittivity_tensor": [[13.9, 0, 0], [0, 14.0, 0], [0, 0, 14.0]], "electronic_permittivity_tensor": [[11.6, 0, 0.1], [0, 11.5, 0], [0.1, 0, 11.6]], "born_charges_e": [{"site": "Cd", "mean": 2.06, "tensor": [[1.86, 0.05, -0.19], [0.06, 2.21, -0.01], [-0.19, 0.02, 2.09]]}, {"site": "Ge", "mean": 2.21, "tensor": [[2.25, 0.11, 0.1], [-0.1, 2.15, 0.3], [0.03, -0.22, 2.22]]}, {"site": "As", "mean": -1.82, "tensor": [[-1.72, 0, 0.16], [0, -1.82, 0], [0.03, 0, -1.91]]}, {"site": "P1", "mean": -2.26, "tensor": [[-2.41, 0, 0.06], [0, -2.18, 0], [0.18, 0, -2.19]]}, {"site": "P2", "mean": -2.23, "tensor": [[-2.04, 0.08, -0.02], [0.17, -2.37, 0.12], [0.06, 0.02, -2.27]]}], "infrared_active_frequencies_cm-1": [59, 61, 82, 84, 110, 117, 167, 175, 198, 214, 243, 254, 277, 285, 292, 322, 339, 351, 355, 362, 375], "permittivity_that_each_adds": [0.03, 0.01, 0.01, 0.03, 0.09, 0.1, 0.13, 0.1, 0.17, 0.0, 0.02, 0.08, 0.18, 0.39, 0.11, 0.11, 0.36, 0.03, 0.12, 0.17, 0.19], "other_optical_frequencies_cm-1": [], "highest_polar_longitudinal_frequency_cm-1": 386}, "structure": {"cell": {"a": 12.357, "b": 5.797, "c": 5.834, "beta": 117.71}, "sites": [["Cd", "4c", 0.1293, 0, 0.8706], ["Ge", "4c", 0.1266, 0.4874, 0.3812], ["As", "2a", 0, 0.7151, 0], ["P", "2b", 0, 0.2738, 0.5], ["P", "4c", 0.2495, 0.2395, 0.2846]], "relaxed_in": "r²SCAN", "starting_structure": "a calculated one from the Open Quantum Materials Database"}, "ground_state": {"method": "r²SCAN", "program": "dft", "energy_above_hull_meV_per_atom": 3, "magnetic_order": "none"}, "notes_on_the_results": {"notes": ["The k-mesh may be coarse for the vibrations. It wasn't refined further, since a small error in their forces would change the static permittivity by under 4%.", "The least direct gap is only 0.95 eV in r²SCAN, whose gaps are usually too narrow, so the electronic permittivity and the figures that follow from it may be too large. In our tests r²SCAN's ε∞ was 7% above measurement in GaAs, but 29% in Cu₂O, whose band edge has d states.", "Of the 2.42 that the ions add to the mean permittivity, 0.39 comes from the vibration at 285 cm⁻¹ (kinetic energy 86% P) and 0.36 from that at 339 cm⁻¹ (70% P and 28% Ge). The lowest vibration that adds 0.1 or more is at 167 cm⁻¹ (40% Ge, 36% Cd and 21% As), and adds 0.13. The polar vibrations' mean frequency, weighted by what each adds and taken over inverse squares, is 229 cm⁻¹. That leaves out those under 110 cm⁻¹, which together add only 0.07.", "The lowest optical vibration's kinetic energy is 72% Cd and 10% P, and the highest one's 79% P and 21% Ge.", "The remaining notes are on the crystal's structure and ground state.", "At its size, the gap in r²SCAN is typically 20 to 40% too narrow, by our tests, and can be under half the real one."]}, "run_times": {"this_property": ["r²SCAN DFPT Γ-point phonons, permittivity and Born charges with their ground state (8 atoms, 128 k-points, 128-point k-mesh for the density and further k-points of its own for the field's response): 2.2 min on 16 vCPUs (AMD EPYC)."]}}